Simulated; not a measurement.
{"subject": "A step of wet etching: the Y–O bond of YCl₂(H₂O)–OY(OH)₂(H₂O), attacked in water by HCl, with 3 further water molecules", "context": "The cluster is a free molecule that stands for one site of Y₂O₃, with no lattice to hold it. A metal starts with at most four neighbours here, fewer than it has in many solids, and so may react far more easily than its film. Its levels include its uptake of water, which is taken to be fast, so they aren't like for like with a nonmetal's. It can take up only the case's own few waters, which it shares with any second metal, so it may still have too few. The etchant is met in hydrochloric acid and the SC-2 clean. Clusters and etchants are crossed systematically, so this needn't be a workable etch, and one step's rate isn't a film's etch rate.", "cluster_smiles": "[OH][Y]([OH])(<-[OH2])[O:2][Y:1](<-[OH2])([Cl])[Cl]", "etchant_smiles": "[ClH:3]", "numbered_atoms": "1 is the centre, 2 leaves it, and 3 or an atom like it attacks. Protons on N, O, S and halogens are free to move, so the names are of the starting forms.", "total_charge": 0, "method": {"search": "A learned potential (OrbMol-v2), with a correction for the solvent that we fitted to DFT, searched at random for the complexes, intermediates and saddles, with protons passing directly or by way of the other molecules. It kept only paths on which the named etchant breaks the named bond, though a water may bind the centre too, and which leave the cluster's other bonds whole. So an attack by another of the molecules, on another bond or on a capping group may be faster. It also left out structures with a further bridge to a metal, which can be much lower. Most of that search ran on a quicker network that we taught to copy the potential, which then refined the lowest. A second search tried more of the waters on each metal, and other ways of sharing them and their protons, at the minima and saddles of the likelier paths, and a third did so again at those that then seemed to decide the barrier. DFT converged those that seemed clearly lower, and ωB97M-V chose among them. B3LYP-D4 binds each of a metal's ligands about 10 kJ/mol more weakly than ωB97M-V. That, and its liking for H₃O⁺, were then allowed for in choosing those forms, the paths and the side wells. All structures are closed shells, so no path by way of radicals, or of the solid's own electrons and holes, was searched.", "structures_and_vibrations": "B3LYP-D4 in PySCF, in a C-PCM continuum of water with SMD's radii (but at least 2 Å for metals), then converged the lowest candidates, followed each saddle downhill to both its ends by relaxations in short steps, and gave the vibrations, by differences of its forces. Its basis is def2-SVP on H to F, and def2-TZVP on heavier atoms without the main groups' f functions, with diffuse functions on N, chalcogens and halogens. Every structure, vibration and energy here is from DFT or beyond. ", "energies": "Final energies are single points by PySCF, in the def2-TZVPD basis with density fitting, in SMD's continuum of water at 25 °C, with SMD18's radii for Br and I and at least 2 Å for each metal. Elements past Kr have def2's scalar-relativistic core potentials, and there is no other relativity, no spin–orbit coupling and no counterpoise correction. The second continuum is C-PCM, with 1.2 times the van der Waals radii (1.32 Å for H, and at least 2.4 Å for metals) and no surface tensions. The values in a vacuum are on the same structures. There most ions with two or more negative charges don't bind their last electrons, which only the basis holds in. CCSD(T) is a composite estimate of its basis limit in a vacuum, with ωB97M-V's solvation energy added: Hartree–Fock in quadruple zeta, MP2's correlation extrapolated from triple and quadruple zeta (both by PySCF), and Psi4's DLPNO-CCSD(T) less its local MP2 in triple zeta, with its normal cut-offs, but for a tight one on pairs and looser ones on triples. The bases are jun-cc-pV(n+d)Z for H, B to F and Al to Cl, cc-pwCVnZ for the d block, and aug-cc-pwCVnZ less its highest diffuse shell for the heavier p block, with core potentials from Cu on. The d block's outer cores and the heavier p block's d shells are correlated, and other cores are frozen. On 14 small reactions of ours, the local approximation was 0.014 eV (0.6% of their mean size) from canonical CCSD(T) on average, and at most 0.04 eV (3%), and bound every complex a little too weakly.", "charges_and_bond_orders": "Charges, Wiberg's bond orders (both in intrinsic atomic orbitals) and frontier levels are ωB97M-V's in SMD. Atoms are numbered by their lines in that point's own structure, and angles are in degrees.", "free_energies": "A free energy adds to each method's energy the zero-point and thermal terms of a rigid rotor and harmonic oscillator, with Grimme's free-rotor entropy for soft modes, at 1 mol/L. Each state is the lowest arrangement that was found for it, with no symmetry number or entropy of conformers, so values are for one bond. Changes of conformer and of hydrogen bonds, the moves of protons away from an intermediate's centre or within the reactants' and products' complexes, and a metal's uptake of water are all taken to be fast.", "barriers_and_rates": "The barrier is the largest rise in free energy along the path, from the separate reactants, their complex, or any intermediate that is reached before that rise's top. B3LYP-D4, with estimated thermal terms, judges which minima off the path are so reached. But where such a minimum seemed deep enough to raise the barrier, and its way in lay within about 30 kJ/mol of that top, ωB97M-V at 25 °C settles it for all methods. Every method's barrier is along the path that is lowest by ωB97M-V, which needn't be its own lowest. Rates are Eyring's, with no tunnelling or recrossing. The continuum is that of pure water at 25 °C at every temperature, which is a rough stand-in for a hot or concentrated bath, and its own entropy is counted in the energy. Bringing molecules together costs a gas's entropy here, so a barrier from the separate reactants probably grows too fast with temperature, by roughly 15 kJ/mol in 100 K, and these rates give no reliable activation energy."}, "known_errors": "These calculations missed their check against measurements, in every method. On 31 measured rates of molecules in water, ωB97M-V's barriers are 13 kJ/mol (17%) off on average, which is over a hundredfold in rate. It orders 49 of 53 clearly different pairs of molecules' rates rightly, but its differences are about as far off as the measured ones are large. Against 19 etch rates of Si, Ge and their compounds, each taken as one site's barrier, it's 27 kJ/mol (30%) off, and orders only 16 of 21 clear pairs rightly, so it doesn't predict selectivities. Its 22 activation energies are 30 kJ/mol (51%) too low on average. No molecule tested an oxidation, fluoride's attack on Si, or any bond of Si or Ge but Si–O, and nothing tested HfO₂, ZrO₂, a low-k film or any III–V compound but AlN. For metals, ωB97M-V's barriers are 15 kJ/mol (29%) too low on average for eight exchanges on dissolved Al and Ga. Against nine etch rates of metals' oxides they are 44 (54%) too low, and order only 8 of 14 clear pairs rightly. In our own tests, three new searches in place of the one, with an earlier and less thorough way of following them up, moved 102 barriers by 4 kJ/mol (6%) on average, 13 of them by over 10, and by at most 26. Converging and vibrating the structures again in a triple-zeta basis on every atom moved 21 smaller cases' barriers by 1.2 kJ/mol (1.4%) on average, and by at most 4. The forces leave out the grid's response. Adding it, on a finer grid, moved 34 structures' free energies by 0.3 kJ/mol on average (0.4% of a typical barrier), and by at most 3.", "separate_reactants": {"about": "The zero of every level is the cluster alone at 1 mol/L, and the etchant together with its waters at 1 mol/L, each in the continuum. That leaves out the coming together of Cl⁻ and H₃O⁺ from a dilute bath, whose free energy is +22 kJ/mol by ωB97M-V at 1 mol/L, from three waters round each. The cluster's form has OH(Y) and OH(Y)(Y) in place of the named form's O(Y)(Y) and OH₂(Y), since none was found that is clearly lower by ωB97M-V. Its metal has taken up no more water there, so the other levels include any that it then binds.", "cluster": {"centre": "Y6", "centre's_charge": 1.39, "centre's_neighbours": [{"atoms": "Y6–O5", "group": "OH(Y), which leaves", "length_ang": 2.193, "bond_order": 0.54, "charge": -0.82, "hydrogen_bonds_accepted": 0}, {"atoms": "Y6–O7", "group": "OH", "length_ang": 2.129, "bond_order": 0.68, "charge": -0.86, "hydrogen_bonds_accepted": 1, "angle_from_the_leaving_atom": 101}, {"atoms": "Y6–Cl8", "group": "Cl", "length_ang": 2.582, "bond_order": 0.76, "charge": -0.55, "hydrogen_bonds_accepted": 0, "angle_from_the_leaving_atom": 110}, {"atoms": "Y6–Cl9", "group": "Cl", "length_ang": 2.589, "bond_order": 0.76, "charge": -0.55, "hydrogen_bonds_accepted": 0, "angle_from_the_leaving_atom": 115}], "highest_filled_eV": -10.327, "lowest_empty_eV": 0.377}, "etchant_with_its_waters": {"molecules": "Cl⁻ + H₃O⁺ + 2 H₂O", "highest_filled_eV": -9.665}}, "mechanism": "binding first: the metal takes a new group, beside its waters or in place of one, and the bond breaks afterwards", "lowest_path_found": [{"point": "the reactants' complex", "molecules": "Y₂H₁₃O₈Cl₂⁺ + Cl⁻", "free_energy_at_25_C_kJ_per_mol": {"ωB97M-V": -152.9, "PBE0-D3(BJ)": -130.3, "r²SCAN-D4": -139.4, "LC-ωPBE-D3(BJ)": -145.1, "ωB97M-V in C-PCM": -197.9}, "energy_without_thermal_terms_by_ωB97M-V_kJ_per_mol": -219.9, "centre": "Y6", "centre's_charge": 1.24, "centre's_neighbours": [{"atoms": "Y6–O5", "group": "OH(Y), which leaves", "length_ang": 2.239, "bond_order": 0.47, "charge": -0.82, "hydrogen_bonds_accepted": 0}, {"atoms": "Y6–O7", "group": "OH₂", "length_ang": 2.355, "bond_order": 0.34, "charge": -0.73, "hydrogen_bonds_accepted": 0, "angle_from_the_leaving_atom": 86}, {"atoms": "Y6–Cl8", "group": "Cl", "length_ang": 2.635, "bond_order": 0.69, "charge": -0.58, "hydrogen_bonds_accepted": 0, "angle_from_the_leaving_atom": 96}, {"atoms": "Y6–Cl9", "group": "Cl", "length_ang": 2.654, "bond_order": 0.67, "charge": -0.59, "hydrogen_bonds_accepted": 0, "angle_from_the_leaving_atom": 168}, {"atoms": "Y6–O11", "group": "OH₂", "length_ang": 2.38, "bond_order": 0.33, "charge": -0.71, "hydrogen_bonds_accepted": 0, "angle_from_the_leaving_atom": 83}, {"atoms": "Y6–O12", "group": "OH₂", "length_ang": 2.321, "bond_order": 0.38, "charge": -0.73, "hydrogen_bonds_accepted": 0, "angle_from_the_leaving_atom": 83}]}, {"point": "saddle 1", "what": "Between the two ends of its descents, Y6–Cl10 forms.", "unstable_mode_per_cm": "59i", "that_mode_mostly_changes": ["Y6–Cl10"], "free_energy_at_25_C_kJ_per_mol": {"ωB97M-V": -130.7, "PBE0-D3(BJ)": -104.8, "r²SCAN-D4": -115.9, "LC-ωPBE-D3(BJ)": -121.7, "ωB97M-V in C-PCM": -179.0}, "energy_without_thermal_terms_by_ωB97M-V_kJ_per_mol": -201.4, "centre": "Y6", "centre's_charge": 1.23, "centre's_neighbours": [{"atoms": "Y6–O5", "group": "OH(Y), which leaves", "length_ang": 2.263, "bond_order": 0.44, "charge": -0.82, "hydrogen_bonds_accepted": 0}, {"atoms": "Y6–O7", "group": "OH", "length_ang": 2.147, "bond_order": 0.66, "charge": -0.87, "hydrogen_bonds_accepted": 1, "angle_from_the_leaving_atom": 87}, {"atoms": "Y6–Cl8", "group": "Cl", "length_ang": 2.666, "bond_order": 0.66, "charge": -0.6, "hydrogen_bonds_accepted": 0, "angle_from_the_leaving_atom": 175}, {"atoms": "Y6–Cl9", "group": "Cl", "length_ang": 2.634, "bond_order": 0.69, "charge": -0.58, "hydrogen_bonds_accepted": 0, "angle_from_the_leaving_atom": 89}, {"atoms": "Y6–Cl10", "group": "Cl", "length_ang": 3.623, "bond_order": 0.14, "charge": -0.75, "hydrogen_bonds_accepted": 2, "angle_from_the_leaving_atom": 69}, {"atoms": "Y6–O12", "group": "OH₂", "length_ang": 2.352, "bond_order": 0.33, "charge": -0.76, "hydrogen_bonds_accepted": 0, "angle_from_the_leaving_atom": 88}]}, {"point": "intermediate 1", "what": "an intermediate with the bond whole, and a new group other than water on the metal", "molecules": "Y₂H₁₃O₈Cl₃", "free_energy_at_25_C_kJ_per_mol": {"ωB97M-V": -158.3, "PBE0-D3(BJ)": -126.7, "r²SCAN-D4": -141.3, "LC-ωPBE-D3(BJ)": -148.7, "ωB97M-V in C-PCM": -214.1}, "energy_without_thermal_terms_by_ωB97M-V_kJ_per_mol": -230.0, "centre": "Y6", "centre's_charge": 1.09, "centre's_neighbours": [{"atoms": "Y6–O5", "group": "OH(Y), which leaves", "length_ang": 2.28, "bond_order": 0.42, "charge": -0.82, "hydrogen_bonds_accepted": 0}, {"atoms": "Y6–O7", "group": "OH", "length_ang": 2.202, "bond_order": 0.56, "charge": -0.89, "hydrogen_bonds_accepted": 1, "angle_from_the_leaving_atom": 83}, {"atoms": "Y6–Cl8", "group": "Cl", "length_ang": 2.672, "bond_order": 0.65, "charge": -0.6, "hydrogen_bonds_accepted": 0, "angle_from_the_leaving_atom": 177}, {"atoms": "Y6–Cl9", "group": "Cl", "length_ang": 2.657, "bond_order": 0.67, "charge": -0.59, "hydrogen_bonds_accepted": 0, "angle_from_the_leaving_atom": 89}, {"atoms": "Y6–Cl10", "group": "Cl", "length_ang": 2.755, "bond_order": 0.51, "charge": -0.61, "hydrogen_bonds_accepted": 1, "angle_from_the_leaving_atom": 82}, {"atoms": "Y6–O12", "group": "OH₂", "length_ang": 2.394, "bond_order": 0.31, "charge": -0.74, "hydrogen_bonds_accepted": 0, "angle_from_the_leaving_atom": 94}]}, {"point": "saddle 2", "what": "Between the two ends of its descents, Y6–O5 breaks.", "unstable_mode_per_cm": "99i", "that_mode_mostly_changes": ["O5–Y6"], "free_energy_at_25_C_kJ_per_mol": {"ωB97M-V": -106.4, "PBE0-D3(BJ)": -83.1, "r²SCAN-D4": -93.9, "LC-ωPBE-D3(BJ)": -100.1, "ωB97M-V in C-PCM": -172.2}, "energy_without_thermal_terms_by_ωB97M-V_kJ_per_mol": -164.6, "centre": "Y6", "centre's_charge": 1.16, "centre's_neighbours": [{"atoms": "Y6–O5", "group": "OH(Y), which leaves", "length_ang": 3.178, "bond_order": 0.09, "charge": -0.84, "hydrogen_bonds_accepted": 1}, {"atoms": "Y6–O7", "group": "OH₂", "length_ang": 2.353, "bond_order": 0.33, "charge": -0.76, "hydrogen_bonds_accepted": 0, "angle_from_the_leaving_atom": 51}, {"atoms": "Y6–Cl8", "group": "Cl", "length_ang": 2.635, "bond_order": 0.66, "charge": -0.59, "hydrogen_bonds_accepted": 0, "angle_from_the_leaving_atom": 81}, {"atoms": "Y6–Cl9", "group": "Cl", "length_ang": 2.699, "bond_order": 0.55, "charge": -0.57, "hydrogen_bonds_accepted": 1, "angle_from_the_leaving_atom": 92}, {"atoms": "Y6–Cl10", "group": "Cl", "length_ang": 2.594, "bond_order": 0.77, "charge": -0.54, "hydrogen_bonds_accepted": 0, "angle_from_the_leaving_atom": 169}, {"atoms": "Y6–O12", "group": "OH", "length_ang": 2.158, "bond_order": 0.63, "charge": -0.87, "hydrogen_bonds_accepted": 1, "angle_from_the_leaving_atom": 81}]}, {"point": "the products' complex", "molecules": "YH₅O₃Cl₃⁻ + YH₈O₅⁺", "free_energy_at_25_C_kJ_per_mol": {"ωB97M-V": -117.1, "PBE0-D3(BJ)": -96.3, "r²SCAN-D4": -104.8, "LC-ωPBE-D3(BJ)": -112.2, "ωB97M-V in C-PCM": -166.9}, "energy_without_thermal_terms_by_ωB97M-V_kJ_per_mol": -186.5, "centre": "Y6", "centre's_charge": 1.11, "centre's_neighbours": [{"atoms": "Y6–O5", "group": "OH(Y), which leaves", "length_ang": 4.387, "bond_order": 0, "charge": -0.89, "hydrogen_bonds_accepted": 1}, {"atoms": "Y6–O7", "group": "OH", "length_ang": 2.206, "bond_order": 0.55, "charge": -0.83, "hydrogen_bonds_accepted": 2}, {"atoms": "Y6–Cl8", "group": "Cl", "length_ang": 2.695, "bond_order": 0.56, "charge": -0.56, "hydrogen_bonds_accepted": 1}, {"atoms": "Y6–Cl9", "group": "Cl", "length_ang": 2.636, "bond_order": 0.69, "charge": -0.58, "hydrogen_bonds_accepted": 0}, {"atoms": "Y6–Cl10", "group": "Cl", "length_ang": 2.644, "bond_order": 0.65, "charge": -0.59, "hydrogen_bonds_accepted": 0}, {"atoms": "Y6–O11", "group": "OH₂", "length_ang": 2.432, "bond_order": 0.29, "charge": -0.7, "hydrogen_bonds_accepted": 0}, {"atoms": "Y6–O12", "group": "OH₂", "length_ang": 2.346, "bond_order": 0.35, "charge": -0.74, "hydrogen_bonds_accepted": 0}]}], "barrier": {"at_25_C_kJ_per_mol": {"ωB97M-V": 52.0, "PBE0-D3(BJ)": 47.2, "r²SCAN-D4": 47.3, "LC-ωPBE-D3(BJ)": 48.6, "ωB97M-V in C-PCM": 47.2}, "range_over_the_methods_kJ_per_mol": 4.8, "that_range_as_percent_of_ωB97M-V's_barrier": 9, "by_ωB97M-V_it_runs": "from intermediate 1 to saddle 2", "its_parts_by_ωB97M-V_kJ_per_mol": {"energy_in_a_vacuum": -51.0, "the_continuum": 116.4, "zero_point_energy": -9.0, "thermal_enthalpy": 2.5, "minus_T_times_entropy": -6.9}, "the_same_rise_by_the_structures'_B3LYP-D4_kJ_per_mol": 43.4}, "rates": [{"celsius": 25, "barrier_by_ωB97M-V_kJ_per_mol": 52.0, "log10_of_the_rate_per_second_with_1_mol_per_L_of_etchant_with_its_parts_together": {"ωB97M-V": 3.7, "PBE0-D3(BJ)": 4.5, "r²SCAN-D4": 4.5, "LC-ωPBE-D3(BJ)": 4.3, "ωB97M-V in C-PCM": 4.5}}, {"celsius": 80, "barrier_by_ωB97M-V_kJ_per_mol": 51.2, "log10_of_the_rate_per_second_with_1_mol_per_L_of_etchant_with_its_parts_together": {"ωB97M-V": 5.3, "PBE0-D3(BJ)": 6.0, "r²SCAN-D4": 6.0, "LC-ωPBE-D3(BJ)": 5.8, "ωB97M-V in C-PCM": 5.9}}], "another_path": {"mechanism": "binding first: the metal takes a new group, beside its waters or in place of one, and the bond breaks afterwards", "points": ["the reactants' complex", "saddle 1", "intermediate 1", {"point": "saddle 3", "what": "Between the two ends of its descents, H20 moves from O11 to O5 and H23 moves from O4 to O11.", "unstable_mode_per_cm": "910i", "that_mode_mostly_changes": ["O11–H23", "O4–H23"], "free_energy_at_25_C_kJ_per_mol": {"ωB97M-V": -95.3, "PBE0-D3(BJ)": -83.2, "r²SCAN-D4": -93.6, "LC-ωPBE-D3(BJ)": -94.7, "ωB97M-V in C-PCM": -136.2}, "energy_without_thermal_terms_by_ωB97M-V_kJ_per_mol": -154.5, "centre": "Y6", "centre's_charge": 1.12, "centre's_neighbours": [{"atoms": "Y6–O5", "group": "OH₂(Y), which leaves", "length_ang": 2.465, "bond_order": 0.25, "charge": -0.69, "hydrogen_bonds_accepted": 0}, {"atoms": "Y6–O7", "group": "OH₂", "length_ang": 2.357, "bond_order": 0.33, "charge": -0.73, "hydrogen_bonds_accepted": 0, "angle_from_the_leaving_atom": 81}, {"atoms": "Y6–Cl8", "group": "Cl", "length_ang": 2.592, "bond_order": 0.77, "charge": -0.53, "hydrogen_bonds_accepted": 0, "angle_from_the_leaving_atom": 175}, {"atoms": "Y6–Cl9", "group": "Cl", "length_ang": 2.652, "bond_order": 0.65, "charge": -0.54, "hydrogen_bonds_accepted": 1, "angle_from_the_leaving_atom": 86}, {"atoms": "Y6–Cl10", "group": "Cl", "length_ang": 2.621, "bond_order": 0.7, "charge": -0.57, "hydrogen_bonds_accepted": 0, "angle_from_the_leaving_atom": 86}, {"atoms": "Y6–O12", "group": "OH₂", "length_ang": 2.319, "bond_order": 0.36, "charge": -0.73, "hydrogen_bonds_accepted": 0, "angle_from_the_leaving_atom": 87}], "other_changing_bonds": [{"atoms": "O4–H23", "length_ang": 1.207, "bond_order": 0.42}, {"atoms": "O5–H20", "length_ang": 1.04, "bond_order": 0.62}, {"atoms": "O11–H20", "length_ang": 1.513, "bond_order": 0.2}, {"atoms": "O11–H23", "length_ang": 1.216, "bond_order": 0.42}]}, {"point": "intermediate 2", "what": "an intermediate with the bond whole, and a new group other than water on the metal", "molecules": "Y₂H₁₃O₈Cl₃", "free_energy_at_25_C_kJ_per_mol": {"ωB97M-V": -114.4, "PBE0-D3(BJ)": -85.4, "r²SCAN-D4": -99.4, "LC-ωPBE-D3(BJ)": -105.6, "ωB97M-V in C-PCM": -156.8}, "energy_without_thermal_terms_by_ωB97M-V_kJ_per_mol": -189.7, "centre": "Y6", "centre's_charge": 1.1, "centre's_neighbours": [{"atoms": "Y6–O5", "group": "OH₂(Y), which leaves", "length_ang": 2.514, "bond_order": 0.21, "charge": -0.65, "hydrogen_bonds_accepted": 0}, {"atoms": "Y6–O7", "group": "OH", "length_ang": 2.22, "bond_order": 0.5, "charge": -0.85, "hydrogen_bonds_accepted": 2, "angle_from_the_leaving_atom": 86}, {"atoms": "Y6–Cl8", "group": "Cl", "length_ang": 2.682, "bond_order": 0.62, "charge": -0.61, "hydrogen_bonds_accepted": 0, "angle_from_the_leaving_atom": 85}, {"atoms": "Y6–Cl9", "group": "Cl", "length_ang": 2.64, "bond_order": 0.67, "charge": -0.59, "hydrogen_bonds_accepted": 0, "angle_from_the_leaving_atom": 82}, {"atoms": "Y6–Cl10", "group": "Cl", "length_ang": 2.608, "bond_order": 0.75, "charge": -0.55, "hydrogen_bonds_accepted": 0, "angle_from_the_leaving_atom": 178}, {"atoms": "Y6–O12", "group": "OH₂", "length_ang": 2.353, "bond_order": 0.34, "charge": -0.74, "hydrogen_bonds_accepted": 0, "angle_from_the_leaving_atom": 78}]}, {"point": "saddle 4", "what": "Between the two ends of its descents, Y6–O5 breaks.", "unstable_mode_per_cm": "84i", "that_mode_mostly_changes": ["O5–Y6"], "free_energy_at_25_C_kJ_per_mol": {"ωB97M-V": -107.8, "PBE0-D3(BJ)": -84.7, "r²SCAN-D4": -95.6, "LC-ωPBE-D3(BJ)": -102.1, "ωB97M-V in C-PCM": -160.7}, "energy_without_thermal_terms_by_ωB97M-V_kJ_per_mol": -165.9, "centre": "Y6", "centre's_charge": 1.13, "centre's_neighbours": [{"atoms": "Y6–O5", "group": "OH₂(Y), which leaves", "length_ang": 3.101, "bond_order": 0.07, "charge": -0.69, "hydrogen_bonds_accepted": 0}, {"atoms": "Y6–O7", "group": "OH", "length_ang": 2.198, "bond_order": 0.55, "charge": -0.88, "hydrogen_bonds_accepted": 1, "angle_from_the_leaving_atom": 90}, {"atoms": "Y6–Cl8", "group": "Cl", "length_ang": 2.714, "bond_order": 0.56, "charge": -0.6, "hydrogen_bonds_accepted": 1, "angle_from_the_leaving_atom": 64}, {"atoms": "Y6–Cl9", "group": "Cl", "length_ang": 2.724, "bond_order": 0.55, "charge": -0.61, "hydrogen_bonds_accepted": 1, "angle_from_the_leaving_atom": 65}, {"atoms": "Y6–Cl10", "group": "Cl", "length_ang": 2.588, "bond_order": 0.78, "charge": -0.53, "hydrogen_bonds_accepted": 0, "angle_from_the_leaving_atom": 159}, {"atoms": "Y6–O12", "group": "OH", "length_ang": 2.195, "bond_order": 0.56, "charge": -0.88, "hydrogen_bonds_accepted": 1, "angle_from_the_leaving_atom": 90}], "other_imaginary_modes_counted_as_real_per_cm": ["11i"]}, "the products' complex"], "barrier_at_25_C_kJ_per_mol": {"ωB97M-V": 63.0, "PBE0-D3(BJ)": 47.1, "r²SCAN-D4": 47.6, "LC-ωPBE-D3(BJ)": 54.0, "ωB97M-V in C-PCM": 77.9}}, "net_reaction": {"about": "That bond's reaction with the neutral reagent, between separate molecules in the continuum with no explicit water, each at 1 mol/L but for water, which is pure. The form of [OH][Y]([OH])(<-[OH2])[O][Y](<-[OH2])([Cl])[Cl] that is used has OH(Y) and OH(Y)(Y) in place of the named form's O(Y)(Y) and OH₂(Y), since none was found that is clearly lower by ωB97M-V. Against eight measured equilibria, ωB97M-V's net reactions are 28 kJ/mol (109%) too favourable for the four in which HF replaces a borate's OH, and 6 (47%) off on average for the rest.", "smiles": "Cl + [OH][Y]([OH])(<-[OH2])[O][Y](<-[OH2])([Cl])[Cl] >> [OH2]->[Y]([Cl])([Cl])[Cl] + [OH][Y]([OH])([OH])<-[OH2]", "free_energy_at_25_C_kJ_per_mol": {"ωB97M-V": -21.3, "PBE0-D3(BJ)": -19.0, "r²SCAN-D4": -18.1, "LC-ωPBE-D3(BJ)": -16.6, "CCSD(T)": -22.5, "ωB97M-V in C-PCM": -8.9}, "energy_without_thermal_terms_by_ωB97M-V_kJ_per_mol": -6.8}, "starts_in_the_search": 10787, "series": ["MCl₂(H₂O)–OM(OH)₂(H₂O), in which what changes is the element M", "YCl₂(H₂O)–OY(OH)₂(H₂O) with each etchant"], "structures_ang": {"the separate cluster": ["O -1.137 -1.425 -0.744", "Y -0.395 0.688 -1.357", "O -1.935 2.121 -1.059", "O 0.537 0.737 -3.258", "O 1.119 0.921 0.282", "Y 1.143 -0.282 2.115", "O -0.315 -1.766 1.666", "Cl 0.419 1.149 4.139", "Cl 3.425 -1.382 2.652", "H -0.900 -2.186 -1.298", "H -2.452 2.626 -1.700", "H 1.802 1.600 0.169", "H 0.339 1.222 -4.070", "H -0.853 -1.652 0.215", "H -0.796 -2.371 2.247"], "the reactants' complex": ["O -0.095 -2.229 -0.696", "Y -0.132 -1.159 1.183", "O -2.430 -0.725 1.682", "O -0.446 -2.544 3.102", "O -0.226 0.930 0.406", "Y 0.998 1.718 -1.295", "O 0.614 -0.365 -2.326", "Cl 1.351 4.122 -0.276", "Cl 2.238 2.242 -3.582", "Cl -3.323 1.731 -0.011", "O -1.137 2.330 -2.153", "O 2.759 0.775 -0.112", "O 2.010 -0.985 1.576", "H -0.835 -2.761 -1.021", "H -3.083 -1.442 1.714", "H 0.167 -3.272 3.294", "H -1.327 -2.858 3.363", "H 1.213 -0.704 -3.007", "H -2.838 0.008 1.154", "H -1.136 1.290 0.396", "H -1.272 3.196 -2.569", "H -1.901 2.195 -1.535", "H 2.519 0.055 0.592", "H 3.553 0.473 -0.578", "H 0.332 -1.156 -1.741", "H 2.425 -0.863 2.441"], "saddle 1": ["O -0.297 -1.891 -0.699", "Y 0.135 -0.581 0.988", "O -2.195 -0.198 1.228", "O -0.228 -2.454 2.436", "O -0.034 1.473 0.145", "Y 0.132 1.828 -2.084", "O 2.152 1.118 -1.925", "Cl 0.108 2.123 -4.734", "Cl 0.075 4.424 -1.643", "Cl -3.332 1.539 -1.063", "O 2.329 -0.369 0.169", "O -1.123 -0.134 -2.412", "O 1.079 0.160 3.071", "H 0.346 -2.505 -1.080", "H -2.788 -0.954 1.362", "H -0.333 -2.340 3.394", "H -0.872 -3.134 2.177", "H 2.736 0.927 -2.672", "H -2.610 0.357 0.513", "H -0.701 2.029 0.573", "H 2.821 -1.182 -0.020", "H 2.341 0.188 -0.692", "H -0.807 -0.882 -1.791", "H -2.020 0.114 -2.094", "H 1.805 0.804 3.061", "H 1.282 -0.458 3.792"], "intermediate 1": ["O -0.196 -2.053 -0.572", "Y 0.170 -0.636 1.048", "O -2.184 -0.248 0.986", "O -0.458 -2.293 2.659", "O 0.019 1.467 0.350", "Y -0.203 1.920 -1.873", "O 1.884 1.221 -1.937", "Cl -0.594 2.397 -4.473", "Cl 0.243 4.487 -1.351", "Cl -2.882 1.916 -1.230", "O 2.279 -0.323 0.058", "O -0.723 -0.346 -2.447", "O 1.242 0.075 3.072", "H 0.486 -2.669 -0.875", "H -2.795 -0.998 0.915", "H -0.683 -2.032 3.567", "H -1.128 -2.947 2.400", "H 2.271 0.889 -2.759", "H -2.467 0.403 0.300", "H -0.539 2.029 0.907", "H 2.758 -1.116 -0.227", "H 2.180 0.278 -0.782", "H -0.525 -1.065 -1.751", "H -1.633 -0.501 -2.742", "H 1.970 0.715 3.010", "H 1.510 -0.567 3.749"], "saddle 2": ["O 2.584 0.476 -2.105", "Y 1.416 0.209 -0.377", "O 0.739 0.125 1.926", "O 0.504 -1.906 -0.691", "O -0.519 1.065 -0.985", "Y -3.152 -0.456 -0.061", "O -2.521 1.778 0.327", "Cl -3.929 0.327 -2.454", "Cl -2.166 -0.834 2.423", "Cl -5.511 -1.245 0.672", "O 2.357 2.224 0.538", "O -2.032 -2.154 -0.781", "O 3.252 -1.054 0.597", "H 3.298 0.690 -2.712", "H 0.904 0.878 2.515", "H -2.295 -2.619 -1.588", "H 0.890 -2.699 -0.293", "H -0.186 -0.167 2.111", "H -1.613 1.671 -0.167", "H -0.706 1.242 -1.918", "H -2.330 2.061 1.234", "H 2.680 2.909 -0.069", "H 1.893 2.697 1.248", "H -0.517 -2.042 -0.732", "H 3.085 -1.665 1.332", "H 3.875 -1.511 0.010"], "the products' complex": ["O -0.492 2.535 0.547", "Y 1.494 1.850 -0.567", "O 2.935 3.344 -0.974", "O -0.100 1.868 -2.322", "O 2.086 -0.141 -1.217", "Y -1.545 -1.391 0.904", "O -0.786 0.374 1.988", "Cl -2.209 -0.266 -1.454", "Cl -3.983 -1.113 1.867", "Cl -0.771 -3.176 2.693", "O -2.299 -3.388 -0.261", "O 0.540 -1.828 -0.078", "O 1.734 0.949 1.606", "H -0.778 1.759 1.129", "H 3.794 3.296 -1.413", "H 0.220 1.662 -3.216", "H -0.805 1.203 -2.130", "H -1.253 2.764 -0.009", "H -1.106 0.556 2.883", "H 2.201 -0.350 -2.155", "H -2.318 -3.422 -1.231", "H -1.991 -4.262 0.029", "H 1.111 -2.474 0.364", "H 1.166 -1.162 -0.558", "H 2.339 0.196 1.688", "H 0.817 0.620 1.885"], "saddle 3": ["O -1.269 3.693 -1.205", "Y -0.627 1.829 -0.519", "O -0.673 1.852 1.641", "O 1.603 1.962 -0.910", "O -0.121 -0.583 -0.928", "Y -0.286 -2.266 0.865", "O 2.058 -2.033 0.774", "Cl -0.250 -3.956 2.831", "Cl -2.904 -1.861 0.744", "Cl -0.211 -4.042 -1.060", "O 2.381 -0.304 -1.157", "O -0.134 -0.510 2.372", "O -2.732 0.798 -0.970", "H -1.583 4.470 -1.677", "H -1.288 2.342 2.204", "H 0.649 -0.479 2.942", "H 1.990 2.611 -1.513", "H 2.341 -1.404 0.037", "H 2.609 -2.827 0.696", "H 0.891 -0.563 -1.169", "H -0.589 -0.874 -1.730", "H 2.821 -0.502 -1.997", "H 2.103 0.877 -1.080", "H -0.366 0.470 2.126", "H -2.883 -0.035 -0.467", "H -3.532 1.335 -0.850"], "intermediate 2": ["O 3.679 -0.054 -0.581", "Y 1.606 0.145 -0.451", "O 0.905 1.656 1.292", "O 0.780 -1.512 -1.627", "O -0.840 0.779 -0.910", "Y -2.432 -0.354 0.672", "O -0.852 -0.086 2.208", "Cl -3.991 -0.659 -1.489", "Cl -3.277 2.124 1.008", "Cl -4.032 -1.622 2.295", "O 1.760 2.041 -1.898", "O -1.269 -2.183 -0.246", "O 1.334 -1.239 1.466", "H 4.626 -0.054 -0.752", "H 0.538 2.507 1.007", "H -0.444 -1.970 -0.830", "H 1.349 -2.258 -1.864", "H 0.157 1.162 1.752", "H -1.071 -0.054 3.150", "H -1.055 0.555 -1.833", "H -0.949 1.745 -0.849", "H 2.578 2.562 -1.931", "H 1.031 2.680 -1.959", "H -1.816 -2.793 -0.764", "H 1.232 -2.181 1.258", "H 0.455 -0.936 1.875"], "saddle 4": ["O 3.411 -0.962 0.326", "Y 1.565 -0.096 -0.092", "O 0.560 -0.633 1.913", "O 0.349 -1.861 -0.975", "O -0.231 1.276 -0.888", "Y -2.837 0.025 0.236", "O -1.901 -0.169 2.216", "Cl -2.794 0.476 -2.440", "Cl -2.583 2.712 0.607", "Cl -5.371 -0.323 0.630", "O 2.094 2.059 0.780", "O -2.060 -1.979 -0.205", "O 2.299 0.346 -2.322", "H 4.319 -1.264 0.422", "H 0.786 -1.455 2.371", "H -2.079 -2.617 0.523", "H 0.385 -2.038 -1.926", "H -0.457 -0.454 2.071", "H -2.000 0.566 2.839", "H -0.793 1.097 -1.673", "H -0.650 2.034 -0.430", "H 1.384 2.712 0.890", "H 2.650 2.131 1.573", "H -0.649 -1.936 -0.684", "H 1.657 0.590 -3.008", "H 2.944 -0.238 -2.753"]}, "run_times": ["search by a learned potential (OrbMol-v2) plus a model of solvation (26 atoms): 489 s on 32 vCPUs (AMD EPYC).", "convergence of saddles, with the descents to their ends, by B3LYP-D4 in C-PCM water, in PySCF, 7 runs (26 atoms): 505 to 1,886 s each on 16 vCPUs (AMD EPYC, Intel Xeon).", "relaxation of the lowest candidates by B3LYP-D4 in C-PCM water, in PySCF, 8 runs (26 atoms): 63 to 1,161 s each on 16 vCPUs (AMD EPYC, Intel Xeon).", "search by a learned potential (OrbMol-v2) plus a model of solvation, 8 runs (11 to 26 atoms): 72 to 1,377 s each on 16 vCPUs (AMD EPYC, Intel Xeon).", "vibrations by B3LYP-D4 in C-PCM water, in PySCF, 9 runs (26 atoms): 762 to 1,482 s each on 32 vCPUs (AMD EPYC, Intel Xeon).", "def2-TZVPD single points in PySCF, in four functionals in SMD water, and in ωB97M-V also in C-PCM and a vacuum, 14 runs (26 atoms): 745 to 1,386 s each on 8 vCPUs (AMD EPYC, Intel Xeon).", "relaxation of the lowest candidates by B3LYP-D4 in C-PCM water, in PySCF, 2 runs (15 atoms): 602 to 642 s each on 8 vCPUs (AMD EPYC).", "vibrations by B3LYP-D4 in C-PCM water, in PySCF, 2 runs (15 atoms): 355 to 391 s each on 16 vCPUs (AMD EPYC, Intel Xeon).", "def2-TZVPD single points in PySCF, in four functionals in SMD water, and in ωB97M-V also in C-PCM and a vacuum, 6 runs (2 to 15 atoms): 9 to 503 s each on 4 vCPUs (AMD EPYC).", "relaxation of the lowest candidates by B3LYP-D4 in C-PCM water, in PySCF, 4 runs (2 to 11 atoms): 16 to 324 s each on 4 vCPUs (AMD EPYC, Intel Xeon).", "vibrations by B3LYP-D4 in C-PCM water, in PySCF, 4 runs (2 to 11 atoms): 7 to 194 s each on 4 vCPUs (AMD EPYC).", "search by a learned potential (OrbMol-v2) plus a model of solvation, 3 runs (2 to 10 atoms): 9 to 288 s each on 4 vCPUs (AMD EPYC)."]}